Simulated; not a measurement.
{"formula": "Rb3TeF", "space_group": "Pm-3m", "property": "spin–orbit splittings at the band edges", "method": {"name": "r²SCAN with spin–orbit coupling", "program": "dft", "known_error": "In our tests on 11 semiconductors with no atom heavier than tellurium, r²SCAN's split-off energies were typically 5% under the measured ones (in Carrier and Wei, arXiv:cond-mat/0403409), while its gaps are usually too narrow, and its spin splittings have had only one test against measurement (Sakano et al., arXiv:1205.3005)."}, "notes": ["The bands, and so the gap, were made self-consistent with spin–orbit coupling, with no atom moved.", "The crystal has an inversion, which with time reversal keeps every level twofold, so no band's spins are split.", "The remaining notes are on the crystal's structure and ground state.", "The gap in r²SCAN+rVV10 is typically 20 to 30% too narrow, by our tests.", "With spin–orbit coupling a gap in r²SCAN+rVV10 is usually too narrow, so it needn't be nearer the real one than the gap without."], "structure": {"cell": {"a": 5.469}, "sites": [["Rb", "3c", 0, 0.5, 0.5], ["Te", "1a", 0, 0, 0], ["F", "1b", 0.5, 0.5, 0.5]], "relaxed_in": "r²SCAN+rVV10", "starting_structure": "a calculated one from the Alexandria database"}, "values": {"r²SCAN_gap_without_the_coupling_eV": 2.91, "r²SCAN_gap_with_the_coupling_eV": 2.7, "valence_top_at": "Γ", "conduction_bottom_at": "Γ", "valence_split_off_energy_eV": 0.69, "valence_spin_splitting_meV": 0, "valence_spin_splitting_coefficient_α_eV_Å": 0, "conduction_spin_splitting_meV": 0, "conduction_spin_splitting_coefficient_α_eV_Å": 0}, "ground_state": {"method": "r²SCAN+rVV10", "program": "dft", "energy_above_hull_meV_per_atom": 0, "magnetic_order": "none"}, "notes_on_the_results": {"notes": ["Without the coupling, the valence edge at Γ is a threefold level. With it, the edge there is fourfold, counting spins, and a twofold level lies 691 meV lower, which is the split-off energy.", "Without the coupling, the conduction edge isn't a threefold level that lies clear of the other bands, so it gets no split-off energy."]}, "run_times": {"this_property": ["r²SCAN single point, 2 runs (5 atoms): 6 s (54 k-points) and 10 s (256 k-points) on 4 vCPUs (AMD EPYC).", "r²SCAN single point with band energies, 2 runs (5 atoms, 54 k-points): 5 s (bands at 2 k-points) and 12 s (bands at 36 k-points) on 4 vCPUs (AMD EPYC).", "r²SCAN+SOC single point with band energies (5 atoms, 54 k-points, with a search for the band edges over many further k-points): 7 s on 16 vCPUs (Intel Xeon).", "Together these used 4.1 vCPU-minutes."]}}